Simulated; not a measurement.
{"formula": "MnCu6Al", "space_group": "P-6m2", "property": "magnetic ground state among collinear orders", "method": {"name": "r²SCAN", "program": "dft", "known_error": "On metals of V to Ni other than oxides and halides in our tests, it told rightly whether a magnet has a net moment or is an antiferromagnet in 82 of 96, made strong magnets' net moments 14% too large on average, and gave moments to 13 of 22 that have no magnetic order. Its competing phases and elements may have used any of our builds. Put on one zero, their energies agreed within 0.13 meV per atom in nine of ten, but about one magnetic run in fifty ended in another state."}, "notes": ["The moments are spins alone, and a site's is that within a sphere whose radius is about 0.4 of its atom's shortest bond.", "A label such as Cu1 counts that element's sites, in the structure's order.", "Plain r²SCAN's moments in the antiferromagnetic metals that we tested were about right where the measured ones are large, but 1 to 2 μB too high where those are about 2 μB or less. Plain r²SCAN also gives moments, small or large, to many metals that have no magnetic order."], "caution": "Some of these results are doubtful; see the notes after them.", "values": {"magnetic_order": "antiferromagnetic", "kind_of_order_is_decided_in_this_method": true, "net_moment_μB_per_formula_unit": 0.0, "site_moments_μB": {"Mn": [3.94, -3.94], "Cu1": [0.06, -0.06, 0.0]}, "list_of_orders": [{"order": "the ground state's order (spins opposed in all of the Mn–Mn pairs at 4.22 Å and 2/3 at 5.17 Å)", "energy_meV_per_magnetic_atom": -34}, {"order": "spins opposed in none of the Mn–Mn pairs at 4.22 Å and 2/3 at 5.17 Å", "energy_meV_per_magnetic_atom": -32}, {"order": "parallel spins", "energy_meV_per_magnetic_atom": 0}, {"order": "spins opposed in all of the Mn–Mn pairs at 4.22 Å and none at 5.17 Å", "energy_meV_per_magnetic_atom": 60}]}, "structure": {"cell": {"a": 5.165, "c": 4.224}, "sites": [["Mn", "1a", 0, 0, 0], ["Cu", "3j", 0.5015, 0.4985, 0], ["Cu", "3k", 0.8308, 0.1692, 0.5], ["Al", "1d", "1/3", "2/3", 0.5]], "relaxed_in": "r²SCAN", "starting_structure": "a calculated one from the Alexandria database"}, "ground_state": {"method": "r²SCAN", "program": "dft", "energy_above_hull_meV_per_atom": 25}, "notes_on_the_results": {"notes": ["By their coarse meshes of k-points, the list's energies can be several meV off.", "Spins are opposed in all of the Mn–Mn pairs at 4.22 Å and in 2/3 at 5.16 Å. The spins form alternating (101) layers, 3.1 Å apart.", "This is the lowest state found from four collinear starts. The list's distances and energies, per Mn, are from rougher runs with fewer k-points, on the structure relaxed from parallel spins. With the two compared states relaxed and with the full k-points, this state lies 25 meV per Mn below parallel spins.", "By our own fit to the orders' energies, the couplings compete. So a non-collinear order, which this search leaves out, is likely to be lower.", "In its magnetic order, a distortion strains the crystal by up to 0.4% and shifts atoms by up to 0.02 Å, which is averaged out in the structure that is given."]}}